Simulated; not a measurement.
{"formula": "C14H6N2O4", "space_group": "P-1", "property": "relaxed structure and formation energy", "method": {"name": "r²SCAN+rVV10", "program": "dft", "known_error": "On molecular and organic crystals with hydrogen in our tests, none with a Hubbard U, it put 14 formation energies 0.1 eV per atom below their measured enthalpies, and made volumes 5% too small, on average. Its competing phases and elements may have used any of our builds. Put on one zero, their energies agreed within 0.13 meV per atom in nine of ten, but about one magnetic run in fifty ended in another state."}, "notes": ["The hull is built from a list of measured and predicted phases of these elements, in the same method. Most of those were relaxed by a learned potential and then loosely by DFT, which in a few left the potential's cell as it was.", "The formation energy leaves out zero-point energy, which matters with so much hydrogen, and in our tests those of compounds rich in N–H bonds lay 0.06 to 0.19 eV per atom below their measured enthalpies.", "The cohesive energy is relative to free atoms, and not to free molecules.", "An organic compound can lie far above the hull and still keep, since its bonds change only over high barriers.", "The groups are judged by their atoms' distances, and leave out bonds to metals.", "A label such as C1 counts that element's sites, in the structure's order.", "The formation energy is relative to graphite, H₂ molecules, O₂ molecules and N₂ molecules.", "Our list of phases has no other structure of this formula, so none was compared."], "caution": "Some of these results are doubtful; see the notes after them.", "values": {"formation_energy_eV_per_atom": -0.314, "energy_above_hull_meV_per_atom": 167, "cohesive_energy_eV_per_atom": 5.81, "band_gap_eV": 1.85, "gap_is_direct": false, "least_direct_gap_eV": 1.9, "density_g_per_cm3": 1.77, "volume_Å3_per_atom": 9.58, "magnetic_order": "none", "covalent_groups_of_non_metals_per_formula_unit": {"C14H6N2O4": 1}, "dimensions_of_bonding": 0, "is_polar": false, "nearest_neighbours_Å": {"H–N": 1.03, "C–H": 1.08, "C–O": 1.22, "C–C": 1.38}, "neighbours": {"C1, C6, C8 and C11": "1 H at 1.08 Å and 2 C at 1.38 to 1.40 Å (C–C–C 120°)", "C2, C3, C4, C5, C9 and C10": "3 C at 1.38 to 1.47 Å", "C7, C12, C13 and C14": "1 O at 1.22 to 1.23 Å, 1 N at 1.37 to 1.38 Å and 1 C at 1.47 Å", "H1, H2, H3 and H4": "1 C at 1.08 Å", "H5 and H6": "1 N at 1.03 Å, facing 1 O at 1.78 to 1.80 Å (N–H···O 176°)", "O1, O2, O3 and O4": "1 C at 1.22 to 1.23 Å", "N1 and N2": "1 H at 1.03 Å and 2 C at 1.37 to 1.38 Å (C–N–C 127°)"}, "lowest_mixture_of_other_formulas": [{"formula": "C", "share_of_atoms": 0.462}, {"formula": "NH4HCO3", "space_group": "Pccn", "share_of_atoms": 0.385, "formation_energy_eV_per_atom": -0.965, "structure_is_from": "the Materials Project"}, {"formula": "C3H3O3N3", "space_group": "C2/c", "share_of_atoms": 0.154, "formation_energy_eV_per_atom": -0.711, "structure_is_from": "the Materials Project"}], "energy_above_that_mixture_meV_per_atom": 167}, "structure": {"cell": {"a": 7.582, "b": 8.061, "c": 8.797, "alpha": 88.81, "beta": 70.11, "gamma": 80.43}, "sites": [["C", "2i", 0.0069, 0.2816, 0.1157], ["C", "2i", 0.0182, 0.7846, 0.4172], ["C", "2i", 0.0593, 0.9206, 0.4905], ["C", "2i", 0.0786, 0.9442, 0.0082], ["C", "2i", 0.1126, 0.7749, 0.9525], ["C", "2i", 0.1375, 0.1943, 0.6336], ["C", "2i", 0.1461, 0.621, 0.3916], ["C", "2i", 0.1605, 0.1707, 0.1343], ["C", "2i", 0.1958, 0.0042, 0.0817], ["C", "2i", 0.2158, 0.902, 0.5456], ["C", "2i", 0.2547, 0.037, 0.6156], ["C", "2i", 0.2781, 0.6594, 0.9658], ["C", "2i", 0.3372, 0.7358, 0.5284], ["C", "2i", 0.3541, 0.8859, 0.1055], ["H", "2i", 0.0199, 0.5884, 0.8427], ["H", "2i", 0.167, 0.3001, 0.6895], ["H", "2i", 0.2504, 0.215, 0.192], ["H", "2i", 0.3747, 0.0198, 0.658], ["H", "2i", 0.3816, 0.4941, 0.4353], ["H", "2i", 0.4963, 0.6408, 0.0574], ["O", "2i", 0.1287, 0.4999, 0.32], ["O", "2i", 0.3206, 0.5124, 0.9141], ["O", "2i", 0.4541, 0.9236, 0.1784], ["O", "2i", 0.4709, 0.7083, 0.5794], ["N", "2i", 0.2939, 0.6099, 0.4514], ["N", "2i", 0.3848, 0.724, 0.0417]], "relaxed_in": "r²SCAN+rVV10", "before_relaxation": {"source": "a measured one from the Crystallography Open Database", "space_group": "P-1", "cell": {"a": 7.635, "b": 8.177, "c": 8.935, "alpha": 89.56, "beta": 71.29, "gamma": 80.07}, "sites": [["C", "2i", 0.0053, 0.2782, 0.1168], ["C", "2i", 0.0163, 0.788, 0.4157], ["C", "2i", 0.058, 0.9212, 0.4899], ["C", "2i", 0.0784, 0.9452, 0.0085], ["C", "2i", 0.1123, 0.7774, 0.9524], ["C", "2i", 0.1365, 0.1899, 0.6356], ["C", "2i", 0.1425, 0.6238, 0.3914], ["C", "2i", 0.1577, 0.1684, 0.1368], ["C", "2i", 0.1945, 0.0048, 0.0831], ["C", "2i", 0.2148, 0.9008, 0.5459], ["C", "2i", 0.2535, 0.0329, 0.6173], ["C", "2i", 0.2774, 0.6619, 0.9681], ["C", "2i", 0.3365, 0.7349, 0.5267], ["C", "2i", 0.3537, 0.8869, 0.107], ["H", "2i", 0.017, 0.6082, 0.8487], ["H", "2i", 0.1639, 0.2811, 0.6839], ["H", "2i", 0.2359, 0.2071, 0.1875], ["H", "2i", 0.3587, 0.0181, 0.654], ["H", "2i", 0.364, 0.5136, 0.4381], ["H", "2i", 0.4806, 0.6571, 0.0544], ["O", "2i", 0.122, 0.5047, 0.3213], ["O", "2i", 0.3194, 0.5162, 0.9168], ["O", "2i", 0.4534, 0.9256, 0.1783], ["O", "2i", 0.4703, 0.707, 0.5766], ["N", "2i", 0.2907, 0.6116, 0.4506], ["N", "2i", 0.3833, 0.7259, 0.0443]]}}, "measured": ["Measured at 150 K: a = 7.635 Å, b = 8.177 Å, c = 8.935 Å, α = 89.56°, β = 71.29° and γ = 80.07° (Keeling et al., Nano Letters, 2003; COD 1507245). The relaxed volume is 4.2% smaller. In the measured cell, the relaxed fractional coordinates put every atom but H within 0.06 Å of its measured place, and every H within 0.19 Å. A measured place of H is often rough, above all where it was found with X-rays, which hardly see H and put it too near the atom that it is bonded to."], "notes_on_the_results": {"notes": ["DFT reaches this structure both by itself and after a learned potential has taken the relaxation's first steps. No distortion of lower symmetry was looked for, except any that an order of spins or orbitals brings, so the crystal may be unstable against one.", "The strongest bonds, judged by their lengths, form separate C₁₄H₆O₄N₂ groups, and the shortest contact between those is H–O at 1.78 Å. Between atoms other than H it is O–N at 2.81 Å.", "No moments survive from a start with parallel spins.", "The band gap is indirect, from the zone-boundary point k = (0.5, 0, 0) to the zone-boundary point k = (0, 0.5, 0). The least direct gap lies at the zone-boundary point k = (0.5, 0, 0). Here k is in the reciprocal axes of the conventional cell.", "In our tests on crystals of molecules, so narrow a gap in r²SCAN+rVV10 was typically 25 to 40% narrower than HSE06's, which may itself be too narrow."]}, "run_times": {"relaxation_and_ground_state": ["The learned potential PET-MAD, first guess at the structure, which DFT may not use (52 atoms): 33 s on 4 vCPUs (Intel Xeon).", "r²SCAN+rVV10 single point, 2 runs (52 atoms, 18 k-points, spin-polarised): 7 to 14 s each on 16 vCPUs.", "r²SCAN+rVV10 relaxation, 5 runs (52 atoms): from 9 s (12 k-points, 8 steps) to 41 s (96 k-points, 2 steps) on 16 vCPUs, summing to 92 s.", "r²SCAN+rVV10 single point with band energies, 2 runs (52 atoms, 3×3×3 k-mesh): 22 s (bands at 107 k-points) and 36 s (bands at 59 k-points) on 16 vCPUs.", "Together these used 48 vCPU-minutes."]}}